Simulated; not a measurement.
{"formula": "Ba2SmInSe5", "space_group": "Cmc2_1", "property": "the band gap in LAK, TASK, mTASK or HLE17, semilocal stand-ins for a hybrid", "method": {"name": "a meta-GGA made for gaps, starting from the crystal as relaxed in r²SCAN+rVV10", "program": "VASP 6.6.1", "settings": {"functional": "mTASK"}, "run_in": "mTASK", "in_general": "Each meta-GGA is self-consistent on the ground state's structure and magnetic order, without spin–orbit coupling. Against measured gaps, our mean signed errors for s–p semiconductors and for insulators over 4.5 eV were: TASK +0.1 and −0.5 eV, mTASK +0.4 and +0.5, LAK −0.2 and −2.4, HLE17 −0.3 and −1.7, and r²SCAN −0.6 and −2.5. All were low for oxides with empty d shells, and TASK averaged −0.7 in oxides and fluorides. VASP gives the levels, and our own scripts find the band edges. Any check in GPAW calls Libxc through a wrapper of our own for LAK and HLE17, and makes some of its PAW files afresh.", "caveats": ["Our PAW files hold the 4f electrons of Sm in the core, as those of a trivalent ion, so its 4f moments and levels are left out unless a method treats that shell by name."]}, "values": {"band_gap_in_mTASK_in_eV": 2.47, "excess_of_the_least_direct_gap_over_the_band_gap_in_mTASK_in_eV": 0}, "structure": {"cell": {"a": 4.302, "b": 18.905, "c": 13.325}, "sites": [["Ba", "4a", 0, 0.1164, 0], ["Ba", "4a", 0, 0.1312, 0.3675], ["Sm", "4a", 0, 0.211, 0.6646], ["In", "4a", 0, 0.4486, 0.2449], ["Se", "4a", 0, 0.0481, 0.6322], ["Se", "4a", 0, 0.2909, 0.021], ["Se", "4a", 0, 0.3143, 0.3158], ["Se", "4a", 0, 0.3588, 0.6813], ["Se", "4a", 0, 0.4948, 0.9166]], "relaxed_in": "r²SCAN+rVV10", "starting_structure": "a measured one from the Crystallography Open Database"}, "notes_on_the_results": {"notes": ["Band gap in mTASK, by VASP, on the structure that r²SCAN+rVV10 gave: 2.47 eV, direct, at Γ.", "Band gap in r²SCAN+rVV10 itself, by our DFT code in the ground state: 1.51 eV, direct, at Γ."]}, "run_times": {"this_calculation": ["VASP, mTASK ground state and band-edge search (18 atoms, 20 k-points): 13 min on 16 vCPUs (Intel Xeon)."]}}